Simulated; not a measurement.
{"formula": "BaMg9Pt2", "space_group": "I4_1/amd", "property": "optical response and colour of a metal", "method": {"name": "r²SCAN", "program": "dft", "known_error": "In our tests on 21 metals, its reflectance near 633 nm missed the measured one by 4 percentage points in the median, but by 19 to 28 in copper, TiN and AuAl₂, and in an earlier test by 38 in VN."}, "notes": ["The spectrum is that of independent particles, without local fields or spin–orbit coupling. The free electrons' damping isn't calculated, but taken as 0.1 eV. The transitions between bands are smeared by 0.1 eV, and their lifetimes, which would smooth peaks and dips, are left out.", "A reflectance is a flat surface's at normal incidence, and the colour is that of its mirror reflection in daylight. They and ε are means over polarisations. The film is free-standing and has that mean ε, and the sunlight is AM1.5G. The sphere is far smaller than the wavelength, and a value for a range is a mean over photon energy.", "The lowest plasmon is taken as the first energy at which ε₁ rises through zero with an ε₂ under 2, or under 5 if that zero is sharp. The strongest peak of energy loss can lie far higher. Over 8 eV ε₁ often grazes zero, so the plasmon can be many eV wide, and another zero could have counted. Its energy hasn't been tested against measurement."], "structure": {"origin_choice": 2, "cell": {"a": 11.749, "c": 7.767}, "sites": [["Ba", "4a", 0, 0.75, 0.125], ["Mg", "4b", 0, 0.25, 0.375], ["Mg", "32i", 0.1237, 0.0507, 0.2012], ["Pt", "8d", 0, 0, 0.5]], "relaxed_in": "r²SCAN", "starting_structure": "a calculated one from the Alexandria database"}, "values": {"unscreened_plasma_energy_of_free_electrons_eV": 3.07, "least_unscreened_plasma_energy_over_polarisations_eV": 2.88, "polarisation_of_plasmon_and_onset": "none, as they are those of the mean ε", "lowest_plasmon_eV": 10.47, "interband_onset_eV": null, "reflectance_percent": {"450 nm": 61, "550 nm": 68, "633 nm": 70, "650 nm": 71}, "permittivity_at_633_nm": {"ε1": -13, "ε2": 15}, "interband_ε2": {"0.5 eV": 119, "0.75 eV": 69, "1 eV": 45, "1.25 eV": 29, "1.5 eV": 22, "2 eV": 14, "3 eV": 8.0, "5 eV": 3.0}, "plasmonic_quality_−ε1/ε2_at_633_nm": 0.89, "colour_CIELAB": {"L*": 86, "a*": 0, "b*": 6, "C*": 6}, "sunlight_absorbed_by_an_opaque_piece_percent": 29, "daylight_through_a_10_nm_film_percent": 31, "width_of_hyperbolic_range_eV": 0.0, "absorption_of_a_small_sphere_in_water_um2_per_um3": {"400 to 700 nm": 22, "700 to 1350 nm": 4.0}, "mean_interband_ε2_from_800_to_2500_nm": 51}, "ground_state": {"method": "r²SCAN", "program": "dft", "energy_above_hull_meV_per_atom": 23, "magnetic_order": "none"}, "notes_on_the_results": {"notes": ["The free electrons' plasma energy is 3.07 eV (3.2 across c and 2.9 along c). With the transitions between bands, the lowest plasmon lies at 10.47 eV, where the mean ε₁ rises through zero and ε₂, with the free electrons' part, is 0.70.", "The mean ε₂ of the transitions between bands is already over 1 at 0.3 eV, the lowest energy that is looked at, so no onset is given. A clear window, in which it stays under 1 just above the plasmon, is looked for only where the plasmon lies under 5 eV.", "The absorption of a small sphere of it in water has no strong, clear peak between 0.5 and 5 eV, but rises to 170 μm² per μm³ by 5 eV. The sphere's plasmon needs ε₁ near −3.5 and a small ε₂."]}, "run_times": {"this_property": ["r²SCAN single point with independent-particle optics (24 atoms, 108 k-points, 54-point k-mesh for the optics, 319 bands, k·p interpolation between the k-points): 4.4 min on 4 vCPUs (Intel Xeon)."]}}